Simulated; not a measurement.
{"formula": "TiO2", "space_group": "I4_1/amd", "property": "point defect", "of": {"defect": "F on O's site"}, "method": {"name": "DD-RSH-CAM supercell at one k-point, with the atoms relaxed from where r²SCAN left them after a search in PBEsol, and corrected for its size, with r²SCAN's changes of energy in a larger supercell of 144 atoms", "program": "VASP 6.6.1, with our DFT code for the band gap and the permittivities, and pydefect 0.10.1 for the correction", "known_error": "Seventeen donors' levels were 0.19 eV from measured ones on average, but the six deeper than 0.1 eV were 0.4 off and the worst 1.7; those tests had no larger supercell and no relaxation in the hybrid."}, "notes": ["Charges from +1 to −1 were calculated, in a supercell of 72 atoms whose images lie 9.6 Å apart. There, at one mean-value k-point, away from Γ, VASP relaxed eight defect structures with PBEsol, and then, with r²SCAN, the best at each charge that the defect held. A relaxation stops, often at its first step in the second functional, once it is predicted to gain under 4 meV more in the first or 8 meV in the second, and that gain is counted. One that runs out of steps may have up to 50 meV left. The size correction (after Kumagai and Oba) uses a static permittivity of 27 to 57 by axis.", "A DX centre isn't ruled out, since the search has missed that deep state of charge −1 in other such donors. Only the nearest neighbours are listed, so longer bonds may be left out.", "A shallow level's depth isn't the hybrid's own, since the model takes its mass and permittivity from the study in r²SCAN.", "The remaining notes are on the crystal's structure and ground state.", "The gap in r²SCAN is typically 20 to 30% too narrow, by our tests."], "caution": "Some of these results are doubtful; see the notes after them.", "values": {"host_band_gap_eV": 4.65, "stable_charges": [1, 0], "transition_levels": [{"charges": "+1/0", "above_valence_band_eV": 4.65, "below_conduction_band_eV": 0.0, "kind": "shallow donor"}]}, "structure": {"origin_choice": 2, "cell": {"a": 3.778, "c": 9.583}, "sites": [["Ti", "4a", 0, 0.75, 0.125], ["O", "8e", 0, 0.25, 0.0823]], "relaxed_in": "r²SCAN", "starting_structure": "a measured one from the Crystallography Open Database"}, "ground_state": {"method": "r²SCAN", "program": "our DFT code", "energy_above_hull_meV_per_atom": 0, "magnetic_order": "none"}, "notes_on_the_results": {"notes": ["VASP then relaxed the perfect cell and two of the defect's structures in DD-RSH-CAM, on the same lattice. The perfect cell's atoms moved by up to 0.02 Å, which gained 0.13 eV, and the defect's structures were given the same moves beforehand. The valence-band top is the perfect cell's highest level, moved by r²SCAN's step from its k-point to the true top. The gap of 4.65 eV is DD-RSH-CAM's by our DFT code on r²SCAN's structure, plus the 0.08 eV by which relaxing widened it at the cell's k-point. DD-RSH-CAM's share of exact exchange falls from 100% at short range to 17% at long range, which is the inverse of the crystal's electronic permittivity, and is half way between at 0.3 Å. Where a band edge is made of d levels whose shell isn't full, DD-RSH-CAM's gap can be far too wide: by 1 to 3 eV in the monoxides from MnO to NiO (Liu et al., 2020, J. Phys.: Condens. Matter 32, 015502). In our tests it is 0.7 eV too wide in TiO₂, whose shell is empty, and in LiCoO₂, whose cobalt has no moment, it is 6.5 eV where HSE06 gives 4.2.", "With r²SCAN, VASP also relaxed the states that are stable or nearly so in a larger supercell, of 144 atoms whose images lie 12.2 Å apart, and corrected them likewise. That changed their energies by +0.04 eV at +1. DD-RSH-CAM wasn't run in that cell, and its energies at those charges are given the same changes.", "As the Fermi level rises through the gap, the defect's charge goes from +1 to 0. (+1/0) is shallow: no deeper state of its electron was found, and a hydrogen-like model with a calculated band mass of 0.63 free-electron masses binds it by under 0.01 eV. No negative state was found to be stable in the gap.", "Counting from the valence-band top, the study from r²SCAN's energies, in HSE06's gap of 3.6 eV, has (+1/0) shallow, under 0.01 eV from the conduction-band bottom by a hydrogen-like model.", "At a charge of +1, it has 3 Ti at 2.07 to 2.18 Å and 2 O at 2.44 Å, where O had 3 Ti at 1.94 to 1.97 Å and 2 O at 2.44 Å.", "In DD-RSH-CAM some of the charge is in a band at a charge of 0, so that state is left out.", "The defect's own relaxation in DD-RSH-CAM gained 0.01 eV at +1.", "These further numbers aren't settled. A state at a charge of 0 isn't counted, since some of the charge is in a band. If it is counted, then by DD-RSH-CAM's own states, at +1 and 0, (+1/0) lies 0.09 eV below the conduction-band bottom. The energy of so spread an electron depends on the cell. At its one k-point, the perfect crystal's lowest empty level lies 0.36 eV above the conduction-band bottom, and the electron gains up to 0.32 eV by exchange with itself."]}, "run_times": {"this_property": ["Our DFT code, r²SCAN DFPT permittivity and Born charges with their ground state (6 atoms, 200 k-points, further k-points of its own for the field's response): 10 s on 4 vCPUs (AMD EPYC).", "Our DFT code, RPA@r²SCAN dielectric matrix at one q-point with its ground state (6 atoms, 9 k-points, 614 empty bands, 150 eV screening cutoff): 5 s on 4 vCPUs (AMD EPYC).", "Our DFT code, DD-RSH-CAM single point (6 atoms, 147 k-points): 11 s on 16 vCPUs (AMD EPYC).", "Our DFT code, DD-RSH-CAM's screened stand-in single point with band energies (6 atoms, 147 k-points, bands at 5 k-points): 33 s on 16 vCPUs (AMD EPYC).", "Our DFT code, r²SCAN single point (6 atoms, 147 k-points): 3 s on 4 vCPUs (AMD EPYC).", "Our DFT code, HSE06 single point with band energies (6 atoms, 147 k-points, bands at 5 k-points): 23 s on 16 vCPUs (AMD EPYC).", "Our DFT code, r²SCAN single point with band energies (6 atoms, 243 k-points, bands at 4 k-points): 7 s on 4 vCPUs (AMD EPYC).", "Our DFT code, r²SCAN DFPT Γ-point phonons, permittivity and Born charges with their ground state (6 atoms, 200 k-points, further k-points of its own for the field's response): 23 s on 4 vCPUs (Intel Xeon).", "pydefect, finite-size charge corrections, 10 runs: 2 to 3 s each on 4 vCPUs, summing to 21 s.", "Its runs, timed or not, include those on the perfect crystal, and the semilocal search for the defect's structures."]}}